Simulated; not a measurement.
{"formula": "ScMn2CP", "space_group": "Cmcm", "property": "orbital make-up of the electronic states", "method": {"name": "r²SCAN, with Löwdin's projections of the states", "program": "our DFT code", "known_error": "In our tests on 61 crystals, our DFT code and VASP agreed within 0.05 eV on a centre and 1 point on a share nine times in ten, but another choice of orbitals often changes a share by 10 to 60% of itself, and typically moves a centre by 0.1 eV, or by 0.3 for an early metal's d and 0.7 for a metal's p."}, "notes": ["Our DFT code projects the states on free atoms' orbitals, made orthogonal by Löwdin's method, and our own script averages over energy, so counts and shares are approximate.", "A shell's centre is the mean energy of the middle 80% of its filled states, over all its element's atoms, and its marks are the means around their 10% and 90% points. Its count includes its share of the bonds, so a formally empty shell has one too.", "Energies are from the Fermi level, and states are counted down to −12 eV, or −17 for Sc 3d, C 2p and P 3p. A shell may have gaps between its marks, so its centre is a mean and needn't be a level. Weight in a distant band can pull a mark far out, and the centre too.", "Densities of states are of both spins, and are converged to about 5%, except beside narrow peaks and in dips. Those at the Fermi level are averaged over about 0.1 eV, so beside a steep edge they take in its tail.", "The rest of the states lies in shells that aren't named, such as most elements' outer s, or in no orbital, as between the atoms. Most metals' empty p shells aren't projected on, so their neighbours' counts and shares take in part of that weight.", "The d shell of Sc is wide enough to take in part of the neighbours' states, so its weight in the filled states and at the Fermi level can be too high.", "The remaining notes are on the crystal's structure and ground state.", "r²SCAN can give a metal moments that are too large, or that the real one lacks, and can choose the wrong order."], "values": {"filled_shells": {"Sc 3d": {"electrons_per_atom": 1.8, "centre_eV": null, "lower_mark_eV": null, "upper_mark_eV": -0.7}, "Mn 3d": {"electrons_per_atom": 5.8, "centre_eV": -2.71, "lower_mark_eV": -5.3, "upper_mark_eV": -0.7}, "C 2p": {"electrons_per_atom": 3.4, "centre_eV": -3.62, "lower_mark_eV": -5.3, "upper_mark_eV": -1.4}, "P 3p": {"electrons_per_atom": 3.9, "centre_eV": -4.98, "lower_mark_eV": -6.5, "upper_mark_eV": -2.1}}, "states_at_the_fermi_level_per_eV_per_atom": 0.25, "mean_states_per_eV_per_atom_in_ranges_from_the_fermi_level": {"−1.5 to 0 eV": 0.62, "−0.3 to 0 eV": 0.21, "0 to 0.3 eV": 0.36, "0 to 1.5 eV": 0.63}, "shares_at_the_fermi_level_percent": {"Mn 3d": 71, "Sc 3d": 14, "P 3p": 3, "C 2p": 3, "the rest": 10}, "states_at_the_fermi_level_per_eV_per_atom_of_its_element": {"Sc 3d": 0.17, "Mn 3d": 0.44, "C 2p": 0.034, "P 3p": 0.034}}, "structure": {"cell": {"a": 3.464, "b": 10.774, "c": 6.774}, "sites": [["Sc", "4c", 0, 0.4654, 0.25], ["Mn", "8f", 0, 0.1659, 0.0538], ["C", "4a", 0, 0, 0], ["P", "4c", 0, 0.7364, 0.25]], "relaxed_in": "r²SCAN", "starting_structure": "a calculated one from the Alexandria database"}, "ground_state": {"method": "r²SCAN", "program": "our DFT code", "energy_above_hull_meV_per_atom": 58, "magnetic_order": "antiferromagnetic"}, "notes_on_the_results": {"notes": ["Part of Sc 3d lies far down, among the s bands, which pull its lower mark down to −8.7 eV, and can pull its centre too, which comes out at −2.94 eV, so neither is given as a value.", "Within 1.5 eV of the Fermi level the density of states, per eV and atom and averaged over about 0.1 eV, is highest (0.99) at +1.20 eV. Within 1.5 eV of the Fermi level it is lowest (0.18) at −0.10 eV."]}, "run_times": {"this_property": ["Our DFT code, r²SCAN single point with density of states (10 atoms, 726 k-points, 4,000-point k-mesh for the density of states, spin-polarised): 2.7 min on 16 vCPUs (AMD EPYC)."]}}